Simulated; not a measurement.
{"formula": "BaEuI2F2", "space_group": "P4mm", "property": "Mössbauer parameters", "of": {"nucleus": "151Eu"}, "method": {"name": "r²SCAN+rVV10", "program": "dft", "known_error": "In our tests its isomer shifts missed 26 measured ones by 1.3 mm/s on average, of a range of 14."}, "notes": ["The parameters are for atoms at rest. Velocities are for the γ ray of 21.54 keV. The coupling is eQVzz, for the ground level's tabulated quadrupole moment Q of +903 mb (Stone, IAEA, INDC(NDS)-0833, 2021).", "The isomer shift is against EuF₃, from the density at the nucleus by a straight line that is fitted to the measured shifts of 26 sites. It spreads the shifts of Eu(II) about half as widely again as they are measured. For Eu(III) it has held only in oxides and a fluoride. Beside Cl and Br, r²SCAN left that ion partly divalent, and its shift 4 mm/s too low. We haven't compared this nucleus's calculated couplings with measured ones.", "Spin–orbit coupling is left out, which can move the gradients at and beside Eu and I. In our tests it moved some heavy elements' by next to nothing, and Bi's in Bi₂Se₃ by over half.", "The gradients are those of the magnetic state, whose order, uneven filling of the orbitals or slight distortion can give a site a gradient or an asymmetry that the structure's symmetry forbids.", "The remaining notes are on the crystal's structure and ground state.", "r²SCAN can make the volume of a compound of divalent Eu 5% too small.", "r²SCAN puts europium's filled 4f states too high, so the real gap may be much wider than r²SCAN's.", "With spin–orbit coupling a gap in r²SCAN+rVV10 is usually too narrow, so it needn't be nearer the real one than the gap without.", "r²SCAN+rVV10 can choose the wrong magnetic order, or give one to a crystal that really has none."], "caution": "The crystal's structure or ground state is in some doubt; see the notes after the results.", "values": {"sites": {"Eu": {"isomer_shift_mm_per_s": -14.9, "quadrupole_coupling_mm_per_s": 14.02, "Vzz_1e21_V_per_m2": 11.2, "asymmetry": 0, "Vzz_axis": "along c"}}}, "structure": {"cell": {"a": 4.444, "c": 8.152}, "sites": [["Ba", "1a", 0, 0, 0], ["Eu", "1b", 0.5, 0.5, 0.33], ["I", "1a", 0, 0, 0.5032], ["I", "1b", 0.5, 0.5, 0.8128], ["F", "2c", 0.5, 0, 0.1759]], "relaxed_in": "r²SCAN+rVV10", "starting_structure": "a calculated one from the Open Quantum Materials Database"}, "ground_state": {"method": "r²SCAN+rVV10", "program": "dft", "energy_above_hull_meV_per_atom": 23, "magnetic_order": "ferromagnetic", "kind_of_order_is_decided_in_this_method": false}, "notes_on_the_results": {"notes": ["No hyperfine field is given, since in our tests at Eu and Gd its contact part was 3 to 8 times the whole measured field.", "The remaining notes are on the crystal's structure and ground state.", "The crystal's strongest bonds, judged by their lengths, formed layers before its relaxation, and now form a three-dimensional network.", "The magnetic order is undecided, since the lowest states are too close to rank with confidence.", "The gap depends on the order: in r²SCAN+rVV10 and on the same k-points, another state, with opposed spins and no net moment, has a gap that is 0.08 eV wider."]}, "run_times": {"this_property": ["r²SCAN+rVV10 single point with electric field gradients (6 atoms, 216 k-points, spin-polarised): 39 s on 4 vCPUs (Intel Xeon)."]}}